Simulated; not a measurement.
{"formula": "Sc4AuZnC2", "space_group": "P-6m2", "property": "Mössbauer parameters", "of": {"nucleus": "197Au"}, "method": {"name": "r²SCAN", "program": "dft", "known_error": "Those of linear gold(I) were 11 to 38% too small, and those of square-planar gold(III) up to 1.9 mm/s off, most of all where the measured one is near zero. These runs use the DFT code's usual PAW data, as the ground state did."}, "notes": ["The hyperfine field rests on the calculated magnetic order, leaves out its orbital and dipolar parts, which can be as large, and isn't given as a value. It has hardly been tested at this nucleus, and may be several times off.", "Spin–orbit coupling is left out, which can move the gradients at and beside Au. In our tests it moved some heavy elements' by next to nothing, and Bi's in Bi₂Se₃ by over half.", "The gradients are those of the magnetic state, whose order, uneven filling of the orbitals or slight distortion can give a site a gradient or an asymmetry that the structure's symmetry forbids.", "The line was fitted to shifts from −1.47 to +2.45 mm/s, so one outside that range may be further off.", "The remaining notes are on the crystal's structure and ground state.", "r²SCAN can give a metal moments that are too large, or that the real one lacks, and can choose the wrong order."], "values": {"sites": {"Au": {"isomer_shift_mm_per_s": null, "quadrupole_splitting_mm_per_s": -0.53, "Vzz_1e21_V_per_m2": -5.01, "asymmetry": 0, "Vzz_axis": "along c", "contact_hyperfine_field_T": null}}}, "structure": {"cell": {"a": 3.358, "c": 13.878}, "sites": [["Sc", "2g", 0, 0, 0.3334], ["Sc", "2h", "1/3", "2/3", 0.1575], ["Au", "1a", 0, 0, 0], ["Zn", "1d", "1/3", "2/3", 0.5], ["C", "2i", "2/3", "1/3", 0.2459]], "relaxed_in": "r²SCAN", "starting_structure": "a calculated one from the Open Quantum Materials Database"}, "ground_state": {"method": "r²SCAN", "program": "dft", "energy_above_hull_meV_per_atom": 92, "magnetic_order": "ferromagnetic"}, "notes_on_the_results": {"notes": ["The parameters are for atoms at rest. Velocities are for the γ ray of 77.3 keV. The splitting has the sign of eQVzz, for the ground level's tabulated quadrupole moment Q of +547 mb (Stone, IAEA, INDC(NDS)-0833, 2021).", "At Au the isomer shift comes out as +7.15 mm/s.", "At Au the calculation gives a contact hyperfine field of +32.0 T, counted as positive along the crystal's net spin moment.", "By Löwdin's projections in the DFT code, Au's d orbitals hold 9.69 electrons, and dxy + dx²−y² − (dxz + dyz)/2 − dz² is +0.05, with z along the axis of Vzz. These counts move charge from anions to cations, so they compare only between sites with like neighbours, and to about 0.03 electron. A positive imbalance makes Vzz more positive, but uneven p orbitals, which aren't counted, often outweigh it.", "The isomer shift is against a source in Pt, from the density at the nucleus by a straight line that is fitted to the measured shifts of 12 sites. It misses those by nearly a fifth of their range, so the shift isn't given as a value."]}, "run_times": {"this_property": ["r²SCAN single point with electric field gradients (8 atoms, 3,456 k-points, spin-polarised): 6.7 min on 4 vCPUs (Intel Xeon).", "r²SCAN single point with electric field gradients on a coarser k-mesh as a check (8 atoms, 1,805 k-points, spin-polarised): 2.1 min on 4 vCPUs (Intel Xeon).", "r²SCAN single point, 2 runs (8 atoms, 900 k-points, spin-polarised): 2.1 to 4.3 min each on 4 vCPUs.", "Together these used 61 vCPU-minutes."]}}